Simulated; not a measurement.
{"formula": "Sr2ZnSn3", "space_group": "Cm", "property": "orbital make-up of the electronic states", "method": {"name": "r²SCAN, with Löwdin's projections of the states", "program": "our DFT code", "known_error": "In our tests on 61 crystals, our DFT code and VASP agreed within 0.05 eV on a centre and 1 point on a share nine times in ten, but another choice of orbitals often changes a share by 10 to 60% of itself, and typically moves a centre by 0.1 eV, or by 0.3 for an early metal's d and 0.7 for a metal's p."}, "notes": ["Our DFT code projects the states on free atoms' orbitals, made orthogonal by Löwdin's method, and our own script averages over energy, so counts and shares are approximate.", "A shell's centre is the mean energy of the middle 80% of its filled states, over all its element's atoms, and its marks are the means around their 10% and 90% points. Its count includes its share of the bonds, so a formally empty shell has one too.", "In our tests against measurement (in arXiv:1505.05245 and arXiv:2007.11150), r²SCAN put the d states of Zn and Cd 1.6 to 3.2 eV too high.", "Energies are from the Fermi level, and states are counted down to −17 eV. A shell may have gaps between its marks, so its centre is a mean and needn't be a level. Weight in a distant band can pull a mark far out, and the centre too.", "Densities of states are of both spins, and are converged to about 5%, except beside narrow peaks and in dips. Those at the Fermi level are averaged over about 0.1 eV, so beside a steep edge they take in its tail.", "The rest of the states lies in shells that aren't named, such as most elements' outer s, or in no orbital, as between the atoms. Most metals' empty p shells aren't projected on, so their neighbours' counts and shares take in part of that weight.", "The empty d shell of Sr is projected on for the shares, and not for the counts.", "The d shell of Sr is wide enough to take in part of the neighbours' states, so its weight at the Fermi level can be too high.", "These states are calculated without spin–orbit coupling, which would split Sn 5p."], "caution": "The crystal's structure or ground state is in some doubt; see the notes after the results.", "structure": {"cell": {"a": 12.696, "b": 4.645, "c": 8.009, "beta": 129.12}, "sites": [["Sr", "2a", 0, 0, 0], ["Sr", "2a", 0.4886, 0, 0.4774], ["Zn", "2a", 0.2223, 0, 0.5418], ["Sn", "2a", 0.2787, 0, 0.9189], ["Sn", "2a", 0.7653, 0, 0.4418], ["Sn", "2a", 0.6946, 0, 0.0211]], "relaxed_in": "r²SCAN", "starting_structure": "a calculated one from the Alexandria database"}, "values": {"filled_shells": {"Zn 3d": {"electrons_per_atom": 10.0, "centre_eV": -7.86, "lower_mark_eV": -8.1, "upper_mark_eV": -7.6}, "Sn 5s": {"electrons_per_atom": 1.6, "centre_eV": -7.76, "lower_mark_eV": -9.8, "upper_mark_eV": -3.7}, "Sn 5p": {"electrons_per_atom": 3.5, "centre_eV": -2.61, "lower_mark_eV": -6.2, "upper_mark_eV": -0.9}}, "states_at_the_fermi_level_per_eV_per_atom": 0.27, "mean_states_per_eV_per_atom_in_ranges_from_the_fermi_level": {"−1.5 to 0 eV": 0.34, "−0.3 to 0 eV": 0.19, "0 to 0.3 eV": 0.36, "0 to 1.5 eV": 0.46}, "shares_at_the_fermi_level_percent": {"Sr 4d": 45, "Sn 5p": 34, "Sn 5s": 6, "the rest": 15}, "states_at_the_fermi_level_per_eV_per_atom_of_its_element": {"Sr 4d": 0.36, "Zn 3d": 0.006, "Sn 5s": 0.034, "Sn 5p": 0.18}}, "ground_state": {"method": "r²SCAN", "program": "our DFT code", "energy_above_hull_meV_per_atom": 50, "magnetic_order": "none"}, "notes_on_the_results": {"notes": ["Within 1.5 eV of the Fermi level the density of states, per eV and atom and averaged over about 0.1 eV, is highest (0.63) at −1.05 eV. Within 1.5 eV of the Fermi level it is lowest (0.17) at −0.25 eV.", "The remaining notes are on the crystal's structure and ground state.", "The crystal's relaxation moved far from the starting structure."]}, "run_times": {"this_property": ["Our DFT code, r²SCAN single point with density of states, 2 runs (6 atoms, 9×9×9 k-mesh, 16×16×16 k-mesh for the density of states): 2.1 to 3.6 min each on 16 vCPUs (Intel Xeon).", "Of these, the runs added for the analysis of the shells (methods run: r²SCAN) used 58 vCPU-minutes.", "Of these, the runs added for the analysis of the Fermi level (methods run: r²SCAN) used 33 vCPU-minutes.", "A calculation may also rest on runs that weren't added for it."]}}